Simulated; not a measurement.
{"formula": "Sr2InF7", "space_group": "P2_1/c", "property": "band gap under pressure", "method": {"name": "r²SCAN, from cells of slightly less and more volume with the shape and atoms relaxed, at 0 K", "program": "dft", "known_error": "In our tests of r²SCAN on nine mostly stiff crystals without moments, the gap's dE/d ln V was on average 1.0 eV from the measured one and its dE/dP 7 meV per GPa, though a soft crystal's error per GPa can be many times that."}, "notes": ["The remaining notes are on the crystal's structure and ground state.", "The gap of a halide in r²SCAN is typically 25 to 35% too narrow, by our tests."], "structure": {"cell": {"a": 5.46, "b": 12.288, "c": 8.302, "beta": 90.65}, "sites": [["Sr", "4e", 0.2366, 0.0622, 0.3244], ["Sr", "4e", 0.2359, 0.7211, 0.4457], ["In", "4e", 0.2795, 0.1251, 0.7874], ["F", "4e", 0.0126, 0.2448, 0.3065], ["F", "4e", 0.0139, 0.1043, 0.5899], ["F", "4e", 0.2003, 0.5419, 0.2879], ["F", "4e", 0.2079, 0.1414, 0.0348], ["F", "4e", 0.368, 0.5729, 0.6256], ["F", "4e", 0.4941, 0.1042, 0.5745], ["F", "4e", 0.4947, 0.229, 0.2981]], "relaxed_in": "r²SCAN", "starting_structure": "a measured one from the Crystallography Open Database"}, "values": {"gap_slope_with_pressure_meV_per_GPa": 33.5, "gap_slope_with_log_volume_eV": -2.43, "least_direct_gap_slope_with_log_volume_eV": -2.41, "hydrostatic_bulk_modulus_GPa": 72.6}, "ground_state": {"method": "r²SCAN", "program": "dft", "energy_above_hull_meV_per_atom": 0, "band_gap_eV": 6.03, "magnetic_order": "none"}, "notes_on_the_results": {"notes": ["With 2% less and more volume (steps of 0.02 in ln V), and the shape and atoms relaxed, the pressure changes by +1.52 and −1.38 GPa, which is a bulk modulus of 72.6 GPa. Each 1% of volume changes a by 0.53%, b by 0.22% and c by 0.25%, and the angles too.", "The r²SCAN gap changes by +49 meV when squeezed and by −49 meV when stretched, so dE/d ln V is −2.43 eV and dE/dP is 33.5 meV per GPa.", "The least direct gap changes by +48 meV when squeezed and by −48 meV when stretched, so its dE/d ln V is −2.41 eV and its dE/dP is 33.2 meV per GPa."]}, "run_times": {"this_property": ["r²SCAN relaxation in a fixed cell, 7 runs (40 atoms, 84 k-points): from 41 s (3 steps) to 66 s (4 steps) on 16 vCPUs (AMD EPYC), summing to 6.1 min.", "r²SCAN single point with band energies, 3 runs (40 atoms, bands at 35 k-points): from 21 s (24 k-points) to 26 s (16 k-points) on 16 vCPUs (AMD EPYC), summing to 68 s.", "Together these used 1.9 vCPU-hours."]}}